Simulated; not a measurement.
{"formula": "La6AgIn2", "space_group": "P-62m", "property": "plasma frequency and Fermi velocity", "method": {"name": "r²SCAN", "program": "The DFT code and BoltzTraP2 26.3.1", "known_error": "In our tests on 28 metals, its plasma frequencies missed the measured ones by 13% in the median and were mostly too high, most of all in the magnets Fe and FeSn, at 1.7 and 2.6 times the measured."}, "notes": ["BoltzTraP2 interpolated the bands from 2148 irreducible k-points. The sums over the Fermi surface are at 300 K, without spin–orbit coupling, averaged over magnetic domains. The plasma frequency is Drude's, unscreened. All electrons are taken to have one mean free path λ, which isn't calculated. Correlations that make electrons heavier are left out.", "These are the figures of the magnetic order that is given, and can change much with that order.", "The remaining notes are on the crystal's structure and ground state.", "r²SCAN can give a metal moments that are too large, or that the real one lacks, and can choose the wrong order."], "caution": "The crystal's structure or ground state is in some doubt; see the notes after the results.", "values": {"plasma_frequency_eV": 2.09, "rms_fermi_velocity_1e5_m_per_s": 2.37, "resistivity_times_mean_free_path_1e-16_ohm_m2": 30.7, "lowest_plasma_frequency_eV": 1.51, "highest_plasma_frequency_eV": 2.92, "resistivity_times_mean_free_path_along_best_axis_1e-16_ohm_m2": 17.4, "resistivity_times_mean_free_path_along_worst_axis_1e-16_ohm_m2": 49.6, "spin_polarisation_of_current_percent": 6}, "structure": {"cell": {"a": 9.307, "c": 3.934}, "sites": [["La", "3f", 0.4006, 0, 0], ["La", "3g", 0.7368, 0, 0.5], ["Ag", "1a", 0, 0, 0], ["In", "2d", "1/3", "2/3", 0.5]], "relaxed_in": "r²SCAN", "starting_structure": "a calculated one from the Alexandria database"}, "ground_state": {"method": "r²SCAN", "program": "dft", "energy_above_hull_meV_per_atom": 42, "magnetic_order": "ferrimagnetic", "kind_of_order_is_decided_in_this_method": false}, "notes_on_the_results": {"notes": ["The plasma frequency is 1.51 eV in the ab plane and 2.92 along c, with a root mean square of 2.09.", "The resistivity times λ is 49.6 × 10⁻¹⁶ Ω m² in the ab plane and 17.4 along c, with a harmonic mean of 30.7.", "The mean plasma frequency is 1.52 eV for the majority spin and 1.43 eV for the minority spin, which add in squares. In these sums the two spins have 0.49 and 0.48 states per eV and atom, with root-mean-square velocities of 2.42 and 2.31 × 10⁵ m/s. With one relaxation time, the current's spin polarisation is 6%, in favour of the majority spin.", "The remaining notes are on the crystal's structure and ground state.", "The magnetic order is undecided, since a rougher run with opposed spins, which are slight within the atomic spheres, ended near or below parallel spins and wasn't followed up.", "In its magnetic order, a distortion shifts atoms by up to 0.03 Å, which is averaged out in the structure that is given."]}, "run_times": {"this_property": ["r²SCAN single point with band energies, 11 runs (9 atoms, 432 k-points, spin-polarised): from 90 s (bands at 54 k-points) to 4.0 min (bands at 320 k-points) on 16 vCPUs (AMD EPYC), summing to 31 min.", "BoltzTraP2, band interpolation and Boltzmann transport, 5 runs (9 atoms): from 6 s (17 bands, 54 irreducible k-points) to 36 s (19 bands, 2,148 irreducible k-points) on 4 vCPUs (AMD EPYC), summing to 67 s.", "Together these used 8.2 vCPU-hours."]}}